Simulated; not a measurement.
{"formula": "YIn2PuSe4", "space_group": "P2/m", "property": "magnetic ordering temperature, exchange couplings and magnons", "method": {"name": "r²SCAN+rVV10 fit to collinear orders' energies, with a classical Monte Carlo", "program": "The DFT code and UppASD 6.0.2", "known_error": "Our tests had too few crystals with such spins to give its error."}, "notes": ["The couplings are from the energies of collinear orders, with the relaxed crystal held. 16 runs were made, in cells of up to 32 atoms. The k-meshes have 20 to 48 points.", "The Curie–Weiss temperature is much rougher than an ordering temperature, and can have the wrong sign where couplings compete.", "With the same couplings, quantum spins S would have mean-field and Curie–Weiss temperatures (S + 1)/S times as large as these classical ones.", "The remaining notes are on the crystal's structure and ground state.", "A partly filled 5f shell has several states in r²SCAN, and a calculation can end in one that is up to 0.1 eV per atom above the lowest, with another gap and another ranking of the magnetic orders.", "r²SCAN puts the filled 5f levels of plutonium too high and the empty ones too low, so the real gap may be much wider than r²SCAN's.", "r²SCAN+rVV10 can choose the wrong magnetic order, or give one to a crystal that really has none."], "caution": "Some of these results are doubtful; see the notes after them.", "values": {"neel_temperature_K": null}, "structure": {"cell": {"a": 7.247, "b": 4.149, "c": 7.989, "beta": 107.31}, "sites": [["Y", "1a", 0, 0, 0], ["In", "1f", 0, 0.5, 0.5], ["In", "1g", 0.5, 0, 0.5], ["Pu", "1e", 0.5, 0.5, 0], ["Se", "2m", 0.2569, 0, 0.7874], ["Se", "2n", 0.2313, 0.5, 0.2105]], "relaxed_in": "r²SCAN+rVV10", "starting_structure": "a calculated one from the Alexandria database"}, "ground_state": {"method": "r²SCAN+rVV10", "program": "dft", "energy_above_hull_meV_per_atom": 61, "magnetic_order": "antiferromagnetic"}, "notes_on_the_results": {"notes": ["The fit is too poor for any of the figures below to be given as a value. Such a misfit comes from couplings of more than two spins, from orbitals that are filled differently in different orders, or from longer couplings than could be fitted.", "They are fitted to E = −Σ J e·e over pairs of unit vectors, so a positive J favours parallel spins. There are 5 couplings, out to 8.4 Å, which take in those of longer bonds. Of the couplings, 3 are too small to tell from none, and taken as none. The fit misses the energies by 1.3 meV per spin, where those energies span 16 meV per spin. The spins are Pu 5.0 μB, by the orders' net moments. Spin–orbit coupling is left out, and the functional describes the f moments of Pu badly, so what follows may be far from the truth.", "The chief couplings in meV, each with the first atom's number of such neighbours and how their spins lie: Pu–Pu +4.88 (2 at 4.15 Å, parallel), −1.21 (4 at 8.35 Å, opposed).", "All of one atom's couplings add up to: Pu +14.6 meV. In such a sum each counts as positive where it favours this order. In the model, parallel spins lie 4.9 meV per spin above this order, with the structure held.", "In the model this order is stable against every small turn, so no spiral, canting or other order lies lower.", "In a classical Monte Carlo (UppASD) it orders at 25 K, against 57 K in mean field. In one direction its order has next to no stiffness, since its layers or chains are hardly coupled or since couplings cancel, and a lone layer or chain of such spins never quite orders. So the Monte Carlo's figure is only an estimate: the temperature at which the order spreads across the finite sample that was simulated, or across one of its layers. Whether and where the real crystal orders would depend on its anisotropy and on quantum fluctuations, which are left out. The Curie–Weiss temperature is +19 K for these classical spins.", "Magnons, by UppASD's linear spin-wave theory without anisotropy: their band is 9.8 meV wide, and long waves travel at 2.1 km/s in the fastest direction. The long waves' speed in the slowest direction couldn't be settled.", "The remaining notes are on the crystal's structure and ground state.", "The ground state's moments on plutonium are the spins alone, without the orbital moments that spin–orbit coupling brings. The real moments on plutonium, and their order, may be quite different, or they may vanish."]}, "run_times": {"this_property": ["r²SCAN+rVV10 single point, 16 runs (spin-polarised): from 59 s (16 atoms, 48 k-points) to 5.3 min (32 atoms, 24 k-points) on 16 vCPUs (Intel Xeon), summing to 31 min.", "UppASD, classical Heisenberg Monte Carlo temperature scan with the model's ground state and spin waves (2 spins and 6 couplings per cell, supercells of some thousands of spins): 15 s on 16 vCPUs (Intel Xeon).", "Together these used 8.3 vCPU-hours."]}}